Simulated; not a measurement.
{"formula": "CsCu4S3", "space_group": "P4/mmm", "property": "plasma frequency and Fermi velocity", "method": {"name": "r²SCAN", "program": "The DFT code and BoltzTraP2 26.3.1", "known_error": "In our tests on 28 metals, its plasma frequencies missed the measured ones by 13% in the median and were mostly too high, most of all in the magnets Fe and FeSn, at 1.7 and 2.6 times the measured."}, "notes": ["BoltzTraP2 interpolated the bands from 355 irreducible k-points. The sums over the Fermi surface are at 300 K, without spin–orbit coupling. The plasma frequency is Drude's, unscreened. All electrons are taken to have one mean free path λ, which isn't calculated. Correlations that make electrons heavier are left out."], "structure": {"cell": {"a": 3.952, "c": 9.67}, "sites": [["Cs", "1a", 0, 0, 0], ["Cu", "4i", 0, 0.5, 0.3525], ["S", "1b", 0, 0, 0.5], ["S", "2h", 0.5, 0.5, 0.2316]], "relaxed_in": "r²SCAN", "starting_structure": "a calculated one from the Materials Project"}, "values": {"plasma_frequency_eV": 2.01, "rms_fermi_velocity_1e5_m_per_s": 2.41, "resistivity_times_mean_free_path_1e-16_ohm_m2": 30.9, "lowest_plasma_frequency_eV": 0.58, "highest_plasma_frequency_eV": 2.42, "resistivity_times_mean_free_path_along_best_axis_1e-16_ohm_m2": 21.5, "resistivity_times_mean_free_path_along_worst_axis_1e-16_ohm_m2": 245}, "ground_state": {"method": "r²SCAN", "program": "dft", "energy_above_hull_meV_per_atom": 14, "magnetic_order": "none"}, "notes_on_the_results": {"notes": ["The plasma frequency is 2.42 eV in the ab plane and 0.58 along c, with a root mean square of 2.01. On their own k-mesh, these sums have 0.50 states per eV and atom at the Fermi level.", "The resistivity times λ is 21.5 × 10⁻¹⁶ Ω m² in the ab plane and 245 along c, with a harmonic mean of 30.9."]}, "run_times": {"this_property": ["r²SCAN single point with band energies, 2 runs (8 atoms, 294 k-points): 14 s (bands at 60 k-points) and 19 s (bands at 140 k-points) on 4 vCPUs (AMD EPYC).", "r²SCAN single point with band energies, 3 runs (8 atoms, 294 k-points): from 9 s (bands at 355 k-points) to 12 s (bands at 320 k-points) on 16 vCPUs (AMD EPYC), summing to 32 s.", "BoltzTraP2, band interpolation and Boltzmann transport, 3 runs (8 atoms, 5 bands): from 3 s (60 irreducible k-points) to 4 s (355 irreducible k-points) on 4 vCPUs (AMD EPYC), summing to 11 s.", "Together these used 11 vCPU-minutes."]}}